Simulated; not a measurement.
{"material": "amorphous SiO₂/largely crystalline HfO₂ with an oxide layer of 50% Ba and 50% In, at 3.6×10¹⁴ cations/cm²", "family": "thinner and thicker dipole layers between amorphous silica and largely crystalline hafnia", "design": {"dopant": "Ba", "codopant": "In", "share": 50, "cations": 4}, "added_cations_1e14_per_cm2": {"Ba": 1.81, "In": 1.81}, "method": "Learned potentials made this structure. NEP89 quenched the two films, and PET-MAD relaxed them, and then, with every mass set to 25 u, melted the middle of the stack at 5000 K, held it at 3200 K for 4.5 ps, cooled it to 1400 K in 9 ps and then to 100 K, and relaxed it. r²SCAN at 500 eV (PAW, Γ point, dipole correction) then relaxed it for up to 12 steps, towards 0.12 eV/Å. Atoms tagged 0 stayed where the potentials put them, and those tagged 2 moved as one body. The undoped stacks' and crystalline oxides' values were calculated beforehand in the DFT code, with the same PAW files. A threshold shift is the vacuum step of a blank, which is the same stack with a layer of HfO₂, less this stack's. The blank's layer has as many cations as this one. What HSE06 adds to the blank is taken from a blank with eight. No cell was tested for whether bonds still join the silica to the hafnia.", "check_against_measurements": "At this dose the method failed its check. With La, Al and Y, mean shifts from the blank were 0.165 V off, where predicting no shift gives 0.166, though the three came out in the measured order. From the stack with no layer, which wasn't the check's zero, they were 0.05 V off. The measured values were interpolated or scaled from other doses, and the other elements and quantities are unchecked at this one. No measured shift was compared for Ba. No measured shift was compared for In.", "limits": "There is no silicon channel, gate metal or fixed charge, and the layer was put at the interface by hand. The potentials have no explicit long-range electrostatics. PET-MAD's energies favour large dipoles more than r²SCAN's do, so it probably exaggerates differences between layers. The slab's free faces can set its gap. The melt's height is fixed by an assumed volume for each oxide, which the added thickness mostly repeats.", "note": "This is one small glass. Its step scatters from glass to glass by 0.6 to 1.2 V, depending on the layer, so only the mean of many is a prediction. A state's shares are as the DFT code divides it among the atoms, and another division would give other shares.", "zero_of_the_shifts": "The blank only adds HfO₂ to HfO₂, which should shift nothing, yet its vacuum step lies 0.21 ± 0.05 V from that of the stack with no layer, for an unknown cause. So the zero of these shifts is unsure by about that much, and those from the blank were mostly more negative than the measured ones.", "threshold_shift_of_all_cells_V": {"mean": -0.468, "standard_error": 0.082, "cells": 128, "mean_from_the_stack_with_no_layer": -0.255}, "r2SCAN": {"vacuum_step_hafnia_less_silica_eV": 0.75, "slab_gap_eV": 3.249, "highest_filled_state_shares": {"O": 0.95, "Si": 0.0, "Hf": 0.05, "In": 0.0, "Ba": 0.0}, "lowest_empty_state_shares": {"O": 0.61, "Si": 0.11, "Hf": 0.09, "In": 0.17, "Ba": 0.02}, "threshold_shift_V": -2.138, "largest_force_left_eV_per_angstrom": 0.116, "dopants": {"Ba": {"effective_coordination_number": 6.55, "oxygen_bond_angstrom": 2.787, "share_of_its_oxygens_on_Si": 0.6, "share_of_its_oxygens_on_Hf": 0.53}, "In": {"effective_coordination_number": 4.44, "oxygen_bond_angstrom": 2.103, "share_of_its_oxygens_on_Si": 0.38, "share_of_its_oxygens_on_Hf": 0.62}}, "Si_O_Si_bridges": 45, "oxygens_on_one_Si": 6, "O_O_bonds": 0}, "structure_from_the_learned_potentials": {"cell_angstrom": [10.5, 10.5, 28.0], "elements": "O O Si O Si O O O O O Si Si O O O O O O O Si O O Si O O O O O Si O O O O Si O Si O Si O O Si O O O Si O O O Si O Si Si Si Si Si O O O O O O O O O Si Si Si Si O Si O Si O O O Hf O O O O O O O Hf Hf O O O O O Hf Hf O O O O O O Hf Hf O O Hf O Hf O O Hf Hf O Hf Hf O O Hf O Hf O O Hf O O O O O O Hf O Hf O O Hf O O O Hf O Hf Hf O O Hf Hf O In O O In Ba O Ba O O", "tags": "111011001000011111000100110010101011101010011011010000000011000001111111212212121112222111212211112111111221122112221222212122221122111211222112111111111", "positions_angstrom": [[2.318, 3.562, 12.141], [10.338, 4.703, 9.844], [2.357, 0.367, 9.64], [2.556, 7.418, 8.894], [1.898, 1.991, 12.049], [8.846, 0.487, 13.453], [2.048, 0.667, 8.067], [3.734, 3.728, 6.134], [1.433, 9.578, 10.05], [0.396, 8.59, 7.85], [4.088, 7.032, 8.544], [5.14, 9.681, 7.015], [4.251, 5.845, 7.456], [2.959, 1.033, 12.724], [3.878, 10.462, 10.091], [6.53, 4.147, 12.479], [0.103, 7.345, 10.138], [0.737, 5.862, 12.195], [7.866, 5.01, 7.745], [4.957, 4.532, 6.818], [5.914, 10.472, 8.216], [8.203, 0.014, 9.578], [1.022, 4.642, 8.707], [4.654, 8.32, 7.754], [6.543, 1.91, 10.743], [6.259, 9.177, 10.442], [7.579, 8.41, 8.045], [7.849, 2.363, 8.484], [9.414, 1.86, 12.766], [9.134, 9.117, 5.973], [0.526, 1.685, 12.78], [1.551, 3.405, 7.796], [7.016, 4.327, 10.079], [1.189, 8.236, 9.198], [5.27, 0.135, 12.466], [10.235, 5.91, 10.973], [4.196, 8.338, 11.664], [7.139, 3.821, 8.564], [3.735, 5.738, 11.899], [9.204, 5.132, 5.602], [3.164, 4.446, 11.074], [6.347, 9.361, 5.939], [3.873, 10.435, 6.342], [2.36, 4.84, 9.713], [4.863, 9.746, 11.184], [7.524, 7.031, 5.858], [6.262, 6.695, 12.167], [1.844, 1.654, 10.451], [2.306, 0.413, 6.484], [4.506, 3.551, 10.778], [7.704, 5.474, 6.196], [7.001, 9.549, 9.04], [0.225, 5.644, 5.989], [2.143, 3.384, 6.254], [7.676, 8.526, 6.42], [5.615, 3.677, 8.035], [6.231, 4.824, 5.79], [2.024, 1.841, 5.75], [4.973, 6.655, 9.829], [9.078, 1.867, 11.111], [0.423, 7.21, 5.533], [0.58, 5.734, 7.583], [1.295, 9.807, 5.818], [1.266, 4.502, 5.425], [0.193, 8.676, 6.258], [4.816, 6.864, 11.443], [7.408, 5.572, 12.61], [7.968, 1.599, 9.976], [8.677, 5.984, 11.569], [4.146, 0.467, 13.681], [4.42, 1.567, 14.822], [6.083, 3.444, 11.08], [9.168, 6.89, 20.741], [8.559, 3.143, 16.584], [7.419, 9.642, 22.514], [5.671, 8.354, 22.134], [3.882, 8.435, 18.647], [2.173, 4.37, 20.551], [0.499, 5.596, 15.423], [3.922, 1.96, 22.573], [8.912, 5.771, 16.938], [3.78, 9.532, 14.25], [6.048, 5.532, 16.656], [9.175, 3.111, 22.139], [0.42, 0.526, 21.04], [5.676, 4.362, 20.554], [0.424, 1.96, 22.568], [7.424, 2.994, 18.847], [0.444, 0.187, 18.874], [5.524, 2.814, 17.145], [9.169, 8.354, 22.133], [9.268, 9.599, 18.401], [3.916, 9.644, 22.509], [7.42, 7.202, 22.561], [3.892, 0.568, 18.89], [2.8, 2.978, 17.033], [3.868, 5.016, 18.807], [5.422, 8.114, 16.563], [7.42, 5.771, 21.034], [7.311, 1.646, 17.367], [7.503, 0.292, 18.939], [0.577, 5.511, 18.71], [5.644, 9.324, 18.402], [8.806, 0.304, 16.679], [2.086, 9.312, 18.456], [3.918, 7.204, 22.56], [3.92, 4.399, 22.506], [1.934, 3.929, 18.548], [9.116, 9.587, 15.051], [0.416, 9.645, 22.505], [3.919, 5.773, 21.034], [7.271, 7.163, 16.492], [7.416, 5.537, 18.988], [7.424, 1.958, 22.575], [3.921, 0.526, 21.046], [0.422, 4.401, 22.502], [3.613, 8.362, 15.815], [5.674, 9.612, 20.556], [2.171, 6.892, 20.736], [5.675, 3.108, 22.141], [2.173, 1.64, 20.752], [0.319, 8.19, 18.767], [5.67, 6.886, 20.744], [1.968, 7.75, 16.853], [2.168, 9.616, 20.551], [9.173, 4.365, 20.551], [2.173, 3.112, 22.137], [5.674, 1.637, 20.759], [3.971, 1.327, 16.975], [9.037, 3.244, 13.436], [9.171, 1.64, 20.755], [7.422, 0.523, 21.047], [0.202, 3.048, 18.532], [7.423, 8.29, 18.178], [7.586, 8.462, 14.875], [2.169, 8.356, 22.13], [2.78, 10.172, 16.673], [5.789, 4.454, 18.38], [0.42, 5.775, 21.029], [7.425, 4.398, 22.509], [9.164, 9.615, 20.554], [9.021, 4.172, 18.393], [0.243, 6.836, 17.21], [0.421, 7.205, 22.556], [1.207, 6.874, 13.93], [9.534, 8.359, 16.633], [10.433, 8.535, 13.89], [9.221, 4.454, 15.104], [8.807, 8.84, 11.865], [5.778, 0.264, 16.975], [4.324, 4.406, 15.043], [7.83, 5.743, 14.138], [3.153, 6.819, 14.6]]}, "structure_after_r2SCAN": {"cell_angstrom": [10.5, 10.5, 28.0], "elements": "O O Si O Si O O O O O Si Si O O O O O O O Si O O Si O O O O O Si O O O O Si O Si O Si O O Si O O O Si O O O Si O Si Si Si Si Si O O O O O O O O O Si Si Si Si O Si O Si O O O Hf O O O O O O O Hf Hf O O O O O Hf Hf O O O O O O Hf Hf O O Hf O Hf O O Hf Hf O Hf Hf O O Hf O Hf O O Hf O O O O O O Hf O Hf O O Hf O O O Hf O Hf Hf O O Hf Hf O In O O In Ba O Ba O O", "tags": "111011001000011111000100110010101011101010011011010000000011000001111111212212121112222111212211112111111221122112221222212122221122111211222112111111111", "positions_angstrom": [[2.391, 3.535, 12.134], [10.348, 4.687, 9.834], [2.334, 0.367, 9.639], [2.556, 7.418, 8.894], [1.913, 1.983, 12.026], [8.838, 0.58, 13.272], [2.048, 0.667, 8.067], [3.734, 3.728, 6.134], [1.427, 9.578, 10.043], [0.396, 8.59, 7.85], [4.088, 7.032, 8.544], [5.14, 9.681, 7.015], [4.251, 5.845, 7.456], [2.92, 0.919, 12.62], [3.864, 10.446, 10.017], [6.496, 4.178, 12.471], [0.11, 7.324, 10.093], [0.752, 5.87, 12.17], [7.866, 5.01, 7.745], [4.957, 4.532, 6.818], [5.914, 10.472, 8.216], [8.188, 0.009, 9.595], [1.022, 4.642, 8.707], [4.654, 8.32, 7.754], [6.618, 1.921, 10.772], [6.214, 9.128, 10.386], [7.579, 8.41, 8.045], [7.849, 2.363, 8.484], [9.438, 1.947, 12.632], [9.134, 9.117, 5.973], [0.543, 1.796, 12.79], [1.551, 3.405, 7.796], [7.013, 4.332, 10.071], [1.189, 8.236, 9.198], [5.291, 0.171, 12.33], [10.254, 5.916, 10.951], [4.167, 8.326, 11.617], [7.139, 3.821, 8.564], [3.76, 5.717, 11.87], [9.204, 5.132, 5.602], [3.192, 4.422, 11.048], [6.347, 9.361, 5.939], [3.873, 10.435, 6.342], [2.378, 4.828, 9.696], [4.831, 9.728, 11.117], [7.524, 7.031, 5.858], [6.282, 6.709, 12.112], [1.824, 1.671, 10.421], [2.306, 0.413, 6.484], [4.53, 3.523, 10.739], [7.704, 5.474, 6.196], [7.001, 9.549, 9.04], [0.225, 5.644, 5.989], [2.143, 3.384, 6.254], [7.676, 8.526, 6.42], [5.615, 3.677, 8.035], [6.231, 4.824, 5.79], [2.024, 1.841, 5.75], [4.982, 6.638, 9.81], [9.198, 1.949, 10.969], [0.423, 7.21, 5.533], [0.58, 5.734, 7.583], [1.295, 9.807, 5.818], [1.266, 4.502, 5.425], [0.193, 8.676, 6.258], [4.817, 6.863, 11.422], [7.428, 5.567, 12.548], [8.012, 1.603, 9.958], [8.673, 5.959, 11.487], [4.184, 0.486, 13.558], [4.451, 1.668, 14.597], [6.1, 3.436, 11.079], [9.197, 6.936, 20.458], [8.598, 3.184, 16.313], [7.447, 9.689, 22.232], [5.7, 8.4, 21.852], [3.915, 8.535, 18.042], [2.201, 4.416, 20.269], [0.615, 5.647, 15.242], [3.951, 2.006, 22.291], [8.979, 5.806, 16.688], [3.935, 9.549, 14.154], [6.127, 5.61, 16.39], [9.203, 3.157, 21.856], [0.449, 0.572, 20.758], [5.705, 4.408, 20.272], [0.453, 2.006, 22.285], [7.468, 3.039, 18.582], [0.458, 0.272, 18.577], [5.55, 2.897, 16.893], [9.198, 8.401, 21.851], [9.266, 9.65, 18.156], [3.944, 9.69, 22.226], [7.448, 7.248, 22.279], [3.871, 0.627, 18.622], [2.846, 3.077, 16.759], [3.912, 5.123, 18.52], [5.622, 8.209, 16.231], [7.449, 5.817, 20.752], [7.332, 1.73, 17.096], [7.497, 0.332, 18.654], [0.622, 5.597, 18.474], [5.758, 9.381, 18.1], [8.857, 0.38, 16.456], [2.06, 9.459, 18.163], [3.946, 7.25, 22.278], [3.949, 4.446, 22.224], [1.975, 4.031, 18.27], [9.259, 9.707, 14.85], [0.444, 9.692, 22.223], [3.947, 5.819, 20.752], [7.371, 7.229, 16.165], [7.466, 5.586, 18.71], [7.453, 2.004, 22.293], [3.95, 0.572, 20.764], [0.451, 4.447, 22.22], [3.703, 8.424, 15.745], [5.703, 9.659, 20.274], [2.2, 6.939, 20.454], [5.703, 3.154, 21.859], [2.202, 1.686, 20.47], [0.334, 8.277, 18.518], [5.699, 6.933, 20.462], [1.876, 7.925, 16.514], [2.196, 9.662, 20.268], [9.201, 4.411, 20.269], [2.202, 3.158, 21.854], [5.702, 1.683, 20.477], [3.975, 1.405, 16.737], [9.011, 3.363, 13.216], [9.2, 1.687, 20.472], [7.45, 0.569, 20.765], [0.262, 3.127, 18.233], [7.492, 8.321, 17.93], [7.734, 8.599, 14.492], [2.198, 8.402, 21.848], [2.734, 10.327, 16.384], [5.832, 4.541, 18.108], [0.448, 5.821, 20.747], [7.454, 4.445, 22.227], [9.193, 9.662, 20.272], [9.066, 4.214, 18.144], [0.253, 6.919, 16.994], [0.449, 7.251, 22.274], [1.354, 7.01, 13.83], [9.484, 8.385, 16.387], [10.561, 8.638, 13.708], [9.356, 4.512, 14.91], [8.543, 8.719, 11.959], [5.792, 0.337, 16.707], [4.358, 4.461, 14.844], [7.892, 5.844, 14.045], [3.296, 6.874, 14.492]]}, "run_times": ["melt and quench of 2 cells with the learned potential PET-MAD, 64 runs (153 atoms): 2,117 to 4,718 s each on 4 vCPUs (AMD EPYC, Intel Xeon).", "r²SCAN relaxation, 128 runs (153 atoms): 93 to 873 s each on 16 vCPUs (AMD EPYC, Intel Xeon).", "HSE06 single point, 4 runs (153 atoms): 339 to 853 s each on 16 vCPUs (AMD EPYC, Intel Xeon)."]}